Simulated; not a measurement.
{"formula": "Y2AgC", "space_group": "R-3m", "property": "electric field gradients and quadrupole couplings", "method": {"name": "r²SCAN", "program": "dft", "known_error": "In our tests on 74 crystals, none a known magnet or with a U, 83 quadrupole couplings lay typically 10% from the measured ones, but small ones can be far off, and in four salts with nearly degenerate d orbitals Fe's Mössbauer splittings were mostly 1.6 to 3 times too large."}, "notes": ["The gradients are for atoms at rest. Vzz is the tensor's principal value of largest size.", "The gradients are those of the magnetic state, whose order, uneven filling of the orbitals or slight distortion can give a site a gradient or an asymmetry that the structure's symmetry forbids. Where it makes a site's atoms differ, the largest is given."], "caution": "Some of these results are doubtful; see the notes after them.", "values": {"sites": {"Y": {"Vzz_1e21_V_per_m2": 4.28, "asymmetry": 0.0}, "Ag": {"Vzz_1e21_V_per_m2": 1.5, "asymmetry": 0.0, "Vzz_axis": "along c"}, "C": {"Vzz_1e21_V_per_m2": 0.49, "asymmetry": 0.0}}}, "structure": {"cell": {"a": 3.663, "c": 21.863}, "sites": [["Y", "6c", 0, 0, 0.2274], ["Ag", "3a", 0, 0, 0], ["C", "3b", 0, 0, 0.5]], "relaxed_in": "r²SCAN", "starting_structure": "a calculated one from the Alexandria database"}, "ground_state": {"method": "r²SCAN", "program": "dft", "energy_above_hull_meV_per_atom": 57, "magnetic_order": "ferromagnetic", "kind_of_order_is_decided_in_this_method": false}, "notes_on_the_results": {"notes": ["By Löwdin's projections, Ag's d orbitals hold 9.81 electrons, and dxy + dx²−y² − (dxz + dyz)/2 − dz² is +0.04, with z along the axis of Vzz. These counts move charge from anions to cations, so they compare only between sites with like neighbours, and to about 0.03 electron. A positive imbalance makes Vzz more positive, but uneven p orbitals, which aren't counted, often outweigh it.", "At Y and C, a coarser mesh of k-points may change the gradient by up to a quarter, or by 0.04 × 10²¹ V/m² where it is small.", "The remaining notes are on the crystal's structure and ground state.", "The magnetic order is undecided, since no order with opposed spins was tried. DFT often gives a metal weak moments that the real one lacks, so this one's may not be real."]}, "run_times": {"this_property": ["r²SCAN single point with electric field gradients, 2 runs (4 atoms, spin-polarised): 30 s (5,324 k-points) and 2.2 min (13,824 k-points) on 16 vCPUs.", "r²SCAN single point (4 atoms, 2,700 k-points, spin-polarised): 34 s on 16 vCPUs (Intel Xeon).", "Together these used 53 vCPU-minutes."]}}